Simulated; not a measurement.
{"formula": "C12H12N2O8U", "space_group": "P-1", "property": "band gap", "method": {"name": "HSE06, without phonons or spin–orbit coupling, but for the values that name the coupling", "program": "dft", "known_error": "In our tests on crystals of molecules or rare-gas atoms, HSE06's gap was 2 to 4.6 eV narrower than our G₀W₀'s and 3.8 narrower than one measured band gap, though 0.3 above one edge of absorption."}, "notes": ["The change that spin–orbit coupling makes to the gap is from HSE06 made self-consistent with it.", "Coordinates of k are in the reciprocal axes of the conventional cell."], "structure": {"cell": {"a": 5.521, "b": 7.062, "c": 9.684, "alpha": 105.22, "beta": 105.7, "gamma": 99.54}, "sites": [["N", "2i", 0.2515, 0.4541, 0.7202], ["H", "2i", 0.0609, 0.4599, 0.8762], ["H", "2i", 0.3505, 0.7748, 0.308], ["H", "2i", 0.3786, 0.912, 0.5836], ["H", "2i", 0.4124, 0.4266, 0.55], ["H", "2i", 0.4847, 0.2253, 0.9808], ["H", "2i", 0.4992, 0.6307, 0.8597], ["U", "1a", 0, 0, 0], ["C", "2i", 0.0151, 0.1619, 0.3063], ["C", "2i", 0.0176, 0.2434, 0.4642], ["C", "2i", 0.0425, 0.3968, 0.758], ["C", "2i", 0.1883, 0.7355, 0.3465], ["C", "2i", 0.2021, 0.8124, 0.4962], ["C", "2i", 0.2388, 0.378, 0.5762], ["O", "2i", 0.1801, 0.9741, 0.7905], ["O", "2i", 0.1935, 0.8326, 0.0492], ["O", "2i", 0.2067, 0.2262, 0.2678], ["O", "2i", 0.3771, 0.2686, 0.0412]], "relaxed_in": "r²SCAN+rVV10", "starting_structure": "a measured one from the Crystallography Open Database"}, "values": {"band_gap_eV": 4.01, "gap_type": "direct", "valence_top_at": "zone-boundary point k = (0.5, 0, 0)", "conduction_bottom_at": "zone-boundary point k = (0.5, 0, 0)", "least_direct_gap_eV": 4.01, "band_gap_with_spin_orbit_eV": 3.82, "least_direct_gap_with_spin_orbit_eV": 3.82}, "ground_state": {"method": "r²SCAN+rVV10", "program": "dft", "energy_above_hull_meV_per_atom": 179, "band_gap_eV": 2.67, "band_gap_with_spin_orbit_eV": 2.45, "magnetic_order": "none"}, "notes_on_the_results": {"notes": ["The conduction bands are as low at Γ, to within 0.01 eV.", "A uranyl group also absorbs light from about 2.5 eV (Skrodzki et al., 2018, Sci. Rep. 8, 11629), by an excitation within the group, which a band gap leaves out.", "The remaining notes are on the crystal's structure and ground state.", "Its volume ends 8% smaller than in the measured structure from which it began. The calculation leaves out thermal and zero-point expansion."]}, "run_times": {"this_property": ["HSE06 single point with band energies, 2 runs (35 atoms): 71 s (12 k-points, bands at 2 k-points) and 5.6 min (36 k-points, bands at 10 k-points) on 16 vCPUs (AMD EPYC).", "HSE06+SOC single point with band energies (35 atoms, 12 k-points, bands at 2 k-points): 15 min on 16 vCPUs (AMD EPYC).", "Together these used 5.9 vCPU-hours."]}}